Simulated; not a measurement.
{"formula": "Bi3InSn2Se8", "space_group": "C2/m", "property": "point defect", "of": {"defect": "Pm on Sn's site"}, "method": {"name": "HSE06 supercell at one k-point, with the atoms held where r²SCAN+rVV10 left them after a search in PBEsol, and corrected for its size, with the 4f electrons of Pm held in the core, as many as Pm³⁺ has", "program": "VASP 6.6.1, with our DFT code for the band gap and the permittivities, and pydefect 0.10.1 for the correction", "known_error": "This sort of defect wasn't checked systematically, but donors' levels deeper than 0.1 eV were 0.3 eV from measured ones on average, and anion vacancies' 0.5 eV; any level at which the 4f shell of Pm gains or loses an electron is missing, and so is any charge that needs one."}, "notes": ["Charges from +1 to −1 were calculated, in a supercell of 70 atoms whose images lie 12.4 Å apart. There, at one mean-value k-point, away from Γ, VASP relaxed eleven defect structures with PBEsol, and then, with r²SCAN+rVV10, the best at each charge that the defect held. A relaxation stops, often at its first step in the second functional, once it is predicted to gain under 4 meV more in the first or 8 meV in the second, and that gain is counted. One that runs out of steps may have up to 50 meV left. The size correction (after Kumagai and Oba) uses a static permittivity of 26 to 69 by axis.", "Only the nearest neighbours are listed, so longer bonds may be left out.", "A shallow level's depth isn't the hybrid's own, since the model takes its mass and permittivity from the study in r²SCAN.", "The remaining notes are on the crystal's structure and ground state.", "Without spin–orbit coupling, the gap in r²SCAN+rVV10 of a compound of Pb, Bi or Po can be far wider than the real one, as it is in PbTe and Bi₂Te₃.", "With spin–orbit coupling a gap in r²SCAN+rVV10 is usually too narrow, so it needn't be nearer the real one than the gap without."], "caution": "Some of these results are doubtful; see the notes after them.", "values": {"host_band_gap_eV": 0.65, "stable_charges": [1, 0], "transition_levels": [{"charges": "+1/0", "above_valence_band_eV": 0.65, "below_conduction_band_eV": 0.0, "kind": "shallow donor"}]}, "structure": {"cell": {"a": 13.636, "b": 4.123, "c": 15.429, "beta": 114.09}, "sites": [["Bi", "2a", 0, 0, 0], ["Bi", "4i", 0.3495, 0, 0.1396], ["In", "2d", 0, 0.5, 0.5], ["Sn", "4i", 0.2819, 0, 0.6428], ["Se", "4i", 0.0028, 0, 0.1918], ["Se", "4i", 0.1184, 0, 0.4648], ["Se", "4i", 0.3354, 0, 0.9365], ["Se", "4i", 0.3397, 0, 0.3209]], "relaxed_in": "r²SCAN+rVV10", "starting_structure": "a calculated one from the Open Quantum Materials Database"}, "ground_state": {"method": "r²SCAN+rVV10", "program": "our DFT code", "energy_above_hull_meV_per_atom": 8, "magnetic_order": "none"}, "notes_on_the_results": {"notes": ["VASP then ran HSE06 on two of the defect's structures and on the perfect cell, with the atoms held. Those are the states that were stable in r²SCAN or might become so, and the hybrid hasn't tested any other charge. The valence-band top is the perfect cell's highest level, moved by r²SCAN's step from its k-point to the true top, and the gap of 0.7 eV is HSE06's by our DFT code. Spin–orbit coupling is left out, and may narrow that gap by up to about 1 eV.", "As the Fermi level rises through the gap, the defect's charge goes from +1 to 0. (+1/0) is shallow: no deeper state of its electron was found, and a hydrogen-like model with a calculated band mass of 0.18 free-electron masses binds it by under 0.01 eV. No negative state was found to be stable in the gap.", "Counting from the valence-band top, the study from r²SCAN+rVV10's energies, in the same gap, has (+1/0) shallow, under 0.01 eV from the conduction-band bottom by a hydrogen-like model.", "At a charge of +1, it has 7 Se at 2.99 to 3.19 Å, where Sn had 5 Se at 2.74 to 3.27 Å, and lies 0.5 Å off the site.", "In HSE06 some of the charge is in a band at a charge of 0, so that state is left out.", "The 4f electrons of Pm are held in the core, so any band edge, level or trapping that they would bring is left out. At a charge of −1 the extra electrons spread widely from each of the search's usual starting structures that settled in PBEsol, whose conduction band lies too low. So four distorted starting structures were relaxed again at a k-point where that band lies 0.22 eV higher. The lowest structure that kept those electrons localised was relaxed in r²SCAN+rVV10 at the usual k-point, and kept them there too.", "These further numbers aren't settled. A state at a charge of 0 isn't counted, since some of the charge is in a band. If it is counted, then by HSE06's own states, at +1 and 0, (+1/0) lies 0.48 eV inside the conduction band. The energy of so spread an electron depends on the cell. At its one k-point, the perfect crystal's lowest empty level lies 0.64 eV above the conduction-band bottom, and the electron gains up to 0.07 eV by exchange with itself.", "The remaining notes are on the crystal's structure and ground state.", "Spin–orbit coupling takes the ground state's density of states at the Fermi level from 0.00 to 0.03 per eV per atom."]}, "run_times": {"this_property": ["Our DFT code, r²SCAN single point (14 atoms, 36 k-points): 12 s on 4 vCPUs (AMD EPYC).", "Our DFT code, r²SCAN single point (14 atoms, 135 k-points): 10 s on 16 vCPUs (Intel Xeon).", "Our DFT code, r²SCAN single point with band energies, 3 runs (14 atoms, 80 k-points): from 26 s (bands at 10 k-points) to 75 s (bands at 98 k-points) on 4 vCPUs (Intel Xeon), summing to 2.2 min.", "Our DFT code, r²SCAN single point with band energies, 3 runs (14 atoms): from 7 s (64 k-points, bands at 4 k-points) to 15 s (80 k-points, bands at 10 k-points) on 16 vCPUs, summing to 32 s.", "Our DFT code, HSE06 single point with band energies (14 atoms, 40 k-points, bands at 4 k-points): 3.2 min on 32 vCPUs (AMD EPYC).", "Our DFT code, r²SCAN DFPT Γ-point phonons, permittivity and Born charges with their ground state (14 atoms, 135 k-points, 270-point k-mesh for the density and further k-points of its own for the field's response): 5.9 min on 16 vCPUs (AMD EPYC).", "pydefect, finite-size charge corrections, 12 runs: 2 to 3 s each on 4 vCPUs (AMD EPYC), summing to 28 s.", "Its runs, timed or not, include those on the perfect crystal, and the semilocal search for the defect's structures."]}}